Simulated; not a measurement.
{"formula": "K2AgGeBr5", "space_group": "Cmc2_1", "property": "spin–orbit splittings at the band edges", "method": {"name": "r²SCAN with spin–orbit coupling", "program": "dft", "known_error": "In our tests on 11 semiconductors with no atom heavier than tellurium, r²SCAN's split-off energies were typically 5% under the measured ones (in Carrier and Wei, arXiv:cond-mat/0403409), while its gaps are usually too narrow, and its spin splittings have had only one test against measurement (Sakano et al., arXiv:1205.3005)."}, "notes": ["The bands, and so the gap, were made self-consistent with spin–orbit coupling, with no atom moved.", "Coordinates of k are in the reciprocal axes of the conventional cell.", "The remaining notes are on the crystal's structure and ground state.", "r²SCAN+rVV10 puts Cu's and Ag's filled d levels too high, so such a compound's gap is typically 1 to 2 eV too narrow, and can close."], "caution": "The crystal's structure or ground state is in some doubt; see the notes after the results.", "structure": {"cell": {"a": 4.273, "b": 18.55, "c": 13.602}, "sites": [["K", "4a", 0, 0.1076, 0], ["K", "4a", 0, 0.1293, 0.381], ["Ag", "4a", 0, 0.4573, 0.2329], ["Ge", "4a", 0, 0.2125, 0.6724], ["Br", "4a", 0, 0.0545, 0.6224], ["Br", "4a", 0, 0.2816, 0.0339], ["Br", "4a", 0, 0.3018, 0.3148], ["Br", "4a", 0, 0.3541, 0.6868], ["Br", "4a", 0, 0.4967, 0.9114]], "relaxed_in": "r²SCAN+rVV10", "starting_structure": "a calculated one from the Alexandria database"}, "values": {"r²SCAN_gap_without_the_coupling_eV": 2.16, "r²SCAN_gap_with_the_coupling_eV": 2.13, "valence_top_at": "near k = (0, 0.33, 0)", "conduction_bottom_at": "near k = (0, 0.33, 0)", "valence_spin_splitting_meV": 0, "valence_spin_splitting_coefficient_α_eV_Å": 0.12, "conduction_spin_splitting_meV": 4, "conduction_spin_splitting_coefficient_α_eV_Å": "under 0.05"}, "ground_state": {"method": "r²SCAN+rVV10", "program": "dft", "energy_above_hull_meV_per_atom": 25, "magnetic_order": "none"}, "notes_on_the_results": {"notes": ["Without the coupling, neither edge is a threefold level that lies clear of the other bands, so no split-off energy is given.", "Spins at the valence edge: the band's two branches lie within 1 meV of each other. Near Γ they part by 2αk, with a linear coefficient α of 0.12 eV Å along [1 0 0] and next to nothing across it. The spins keep mostly to one axis, along [0 1 0]. Their component along it makes up 100% of their squared length, with each direction of k weighted by its splitting squared. Rashba's pattern makes up 45% of the spins' squared length, with the same weights.", "Spins at the conduction edge: the band's two branches lie 4.3 meV apart. The edge lies 0.113 Å⁻¹ from Γ, where time reversal makes them meet, and 1.3 meV lower than the band there. Near Γ they have no splitting that is linear in k, or one with a coefficient under 0.05 eV Å. The fit gives about 0.034, which is too small to be resolved here.", "The remaining notes are on the crystal's structure and ground state.", "The crystal's relaxation moved far from the starting structure."]}, "run_times": {"this_property": ["r²SCAN single point, 2 runs (18 atoms): 14 s (20 k-points) and 42 s (80 k-points) on 4 vCPUs (Intel Xeon).", "r²SCAN single point with band energies (18 atoms, 20 k-points, bands at 54 k-points): 18 s on 16 vCPUs (Intel Xeon).", "r²SCAN single point with band energies (18 atoms, 20 k-points, bands at 5 k-points): 19 s on 4 vCPUs (Intel Xeon).", "r²SCAN+SOC single point with band energies (18 atoms, 20 k-points, with a search for the band edges over many further k-points): 2.6 min on 16 vCPUs (Intel Xeon).", "Together these used 51 vCPU-minutes."]}}